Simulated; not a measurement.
{"formula": "CsYTe3O8", "space_group": "R-3", "property": "lattice thermal conductivity", "of": {"temperature_K": 300}, "method": {"name": "harmonic phonons by finite displacements in r²SCAN", "program": "Our DFT code for the forces and phonopy 4.13 for the interpolation, with our own scripts for the force constants and sums", "known_error": "In our tests of r²SCAN, 11 of 136 crystals with a measured structure had an imaginary mode, and in 7 crystals whose lowest mode was at 20i to 73i cm⁻¹, VASP's lay within 9 cm⁻¹ of it."}, "notes": ["Wavevectors q are in the reciprocal axes of the conventional cell.", "The values leave out spin–orbit coupling.", "The remaining notes are on the crystal's structure and ground state.", "The gap in r²SCAN is typically 20 to 30% too narrow, by our tests."], "structure": {"cell": {"a": 7.341, "c": 29.149}, "sites": [["Cs", "6c", 0, 0, 0.1422], ["Y", "3a", 0, 0, 0], ["Y", "3b", 0, 0, 0.5], ["Te", "18f", 0.0011, 0.4972, 0.9402], ["O", "6c", 0, 0, 0.261], ["O", "6c", 0, 0, 0.383], ["O", "18f", 0.0062, 0.2486, 0.9515], ["O", "18f", 0.0413, 0.5244, 0.1227]], "relaxed_in": "r²SCAN", "starting_structure": "a measured one from the Crystallography Open Database"}, "values": {"conductivity_W_per_m_K": null}, "ground_state": {"method": "r²SCAN", "program": "our DFT code", "energy_above_hull_meV_per_atom": 0, "magnetic_order": "none"}, "notes_on_the_results": {"notes": ["No conductivity was calculated, since the Boltzmann equation needs every phonon to be real.", "There are imaginary modes at 4 of the 4 wavevectors that were calculated. The lowest calculated mode is 46i cm⁻¹ at q = (0, 1/2, 1). It has 93% of its kinetic energy on Te, and moves the atoms mostly perpendicular to c. Te moves furthest. So the crystal would distort at 0 K, unless zero-point motion prevents it. Heat can make such a structure stable, which harmonic phonons can't show."]}, "run_times": {"this_property": ["Our DFT code, r²SCAN single point (26 atoms, 32 k-points): 12 s on 4 vCPUs (AMD EPYC).", "Our DFT code, r²SCAN single point, 123 runs: from 7 s (26 atoms, 32 k-points) to 39 s (52 atoms, 16 k-points) on 16 vCPUs, summing to 36 min.", "Our DFT code, r²SCAN DFPT permittivity and Born charges with their ground state (26 atoms, 25 k-points, further k-points of its own for the field's response): 21 s on 16 vCPUs (AMD EPYC).", "phonopy, phonon spectrum and thermal properties from given force constants (26 atoms): 8 s on 4 vCPUs (AMD EPYC).", "phonopy, phonon density of states from given force constants (26 atoms): 5 s on 4 vCPUs (AMD EPYC).", "Together these used 9.8 vCPU-hours."]}}